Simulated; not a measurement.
{"formula": "Ba3GaAlGe2", "space_group": "Imm2", "property": "phonon-limited electrical resistivity", "method": {"name": "Harmonic phonons and their coupling to the electrons by linear response in r²SCAN, without spin–orbit coupling, and then the Boltzmann equation, whose result our own script scales to the converged plasma energy", "program": "dft", "known_error": "In our tests it gave 0.35 to 1.6 times the measured resistivities of 37 compounds, and typically 0.85 times."}, "notes": ["Ga and Al are ordered here on sites with like surroundings, over which a real sample may mix them at random. The resistivity is the ordered model's. Scattering by disorder is left out, and can far outweigh the phonons', so the disordered alloy's may be many times higher.", "The mesh of phonons stands for a supercell 13 Å wide. The electrons' smearing of 0.4 eV, with which the phonons were calculated, can hide a weak charge-density wave. For the sums over the Fermi surface, the phonons and their coupling were interpolated onto a much denser mesh.", "The resistivity that is given without an axis is the inverse of the conductivity's mean over directions, the mean free path is a mean too, and the plasma energy a root mean square.", "In our tests on 20 superconductors, λ in r²SCAN was typically 1.5 times the value inferred from experiment."], "caution": "Some of these results are doubtful; see the notes after them.", "values": {"resistivity_300K_microohm_cm": 100, "resistivity_by_axis_300K_microohm_cm": {"a": 52, "b": 110, "c": 910}, "resistivity_rise_300K_percent_per_K": 0.35, "resistivity_77K_microohm_cm": 20, "resistivity_of_8nm_wire_along_best_of_three_axes_300K_microohm_cm": 65, "current_weighted_mean_free_path_300K_nm": 4.7, "drude_lifetime_300K_fs": 11, "electronic_thermal_conductivity_by_wiedemann_franz_300K_W_per_m_K": 7.2, "plasma_energy_eV": 2.1, "plasma_energy_by_axis_eV": {"a": 2.9, "b": 2.1, "c": 0.67}, "root_mean_square_fermi_speed_1e6_m_per_s": 0.39, "states_of_both_spins_at_fermi_level_per_eV_per_atom": 0.36, "electron_phonon_coupling_lambda": 0.35, "transport_electron_phonon_coupling": 0.38, "phonon_energy_below_which_half_of_the_transport_coupling_lies_meV": 11, "phonon_energy_below_which_half_of_the_resistivity_at_77K_lies_meV": 11}, "structure": {"cell": {"a": 4.34, "b": 5.131, "c": 19.885}, "sites": [["Ba", "2a", 0, 0, 0], ["Ba", "2a", 0, 0, 0.3659], ["Ba", "2b", 0, 0.5, 0.6796], ["Ga", "2b", 0, 0.5, 0.1189], ["Al", "2b", 0, 0.5, 0.2452], ["Ge", "2a", 0, 0, 0.5472], ["Ge", "2a", 0, 0, 0.8156]], "relaxed_in": "r²SCAN", "starting_structure": "a calculated one from the Open Quantum Materials Database"}, "ground_state": {"method": "r²SCAN", "program": "dft", "energy_above_hull_meV_per_atom": 0, "magnetic_order": "none"}, "notes_on_the_results": {"notes": ["In μΩ cm, the resistivity is 1207 times the transport coupling, λ_tr, over the square of the plasma energy in eV, times 0.98 for how fully 300 K excites the phonons, and times 0.99 for the rest: the current favours the states that scatter least, and the bands change within kT of the Fermi level. The rise with temperature and the value at 77 K are by Ziman's formula, which at 77 K lay 10 to 80% above the full Boltzmann equation in our tests.", "The wire is a square one along a, the best of three directions at right angles, whose walls scatter every electron diffusely. Wires in other directions may differ: in our two tests on cubic metals, they gave up to 7% more in NiAl, and about twice as much in ReO₃.", "The mean free path isn't scaled to the converged plasma energy, and its convergence with the mesh for the Fermi surface wasn't checked. With an eighth of the points on the mesh for the Fermi surface, the resistivity comes out within 1%, and the wire's differs by 1%. The full mesh's density of states is within 3% of the converged one. The phonons' own mesh wasn't refined. The phonons were calculated directly at none of the wavevectors that would double the primitive cell, so an instability there could be missed."]}, "run_times": {"this_property": ["r²SCAN single point, 2 runs (7 atoms): 5 s (48 k-points) and 17 s (480 k-points) on 4 vCPUs (AMD EPYC).", "r²SCAN relaxation (7 atoms, 240 k-points, 2 steps): 11 s on 16 vCPUs (Intel Xeon).", "r²SCAN DFPT electron–phonon coupling with its ground state, Boltzmann resistivity and Eliashberg equations (7 atoms, 243 k-points, 9-point q-mesh, 4,608-point fine k- and q-mesh): 26 min on 60 vCPUs (AMD EPYC).", "Together these used 26 vCPU-hours."]}}